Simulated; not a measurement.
{"formula": "La3CuSiS7", "space_group": "P6_3", "property": "point defect", "of": {"defect": "N on S's site", "site": ["S", "6c", 0.1161, 0.5899, 0.2752]}, "method": {"name": "DD-RSH-CAM supercell at one k-point, with the atoms held where r²SCAN left them after a search in PBEsol, and corrected for its size", "program": "VASP 6.6.1, with our DFT code for the band gap and the permittivities, and pydefect 0.10.1 for the correction", "known_error": "Four deep acceptors' levels were 0.4 to 1.2 eV deeper than measured."}, "notes": ["Only the nearest neighbours are listed, so longer bonds may be left out.", "The remaining notes are on the crystal's structure and ground state.", "r²SCAN puts Cu's and Ag's filled d levels too high, so such a compound's gap is typically 0.6 to 1.1 eV too narrow, and can close."], "caution": "Some of these results are doubtful; see the notes after them.", "values": {"host_band_gap_eV": 3.05, "stable_charges": [1, 0, -1], "transition_levels": [{"charges": "+1/0", "above_valence_band_eV": 0.32, "below_conduction_band_eV": 2.73}, {"charges": "0/-1", "above_valence_band_eV": 1.36, "below_conduction_band_eV": 1.69}]}, "structure": {"cell": {"a": 10.358, "c": 5.851}, "sites": [["La", "6c", 0.1233, 0.3568, 0], ["Cu", "2a", 0, 0, 0.0223], ["Si", "2b", "1/3", "2/3", 0.4138], ["S", "2b", "1/3", "2/3", 0.7732], ["S", "6c", 0.0843, 0.2466, 0.5135], ["S", "6c", 0.1161, 0.5899, 0.2752]], "relaxed_in": "r²SCAN", "starting_structure": "a calculated one from the Materials Project"}, "ground_state": {"method": "r²SCAN", "program": "our DFT code", "energy_above_hull_meV_per_atom": 0, "magnetic_order": "none"}, "notes_on_the_results": {"notes": ["Charges from +1 to −1 were calculated, in a supercell of 48 atoms whose images lie 10.4 Å apart. There, at one mean-value k-point, away from Γ, VASP relaxed 13 defect structures with PBEsol, and then, with r²SCAN, the best at each charge that the defect held. A relaxation stops, often at its first step in the second functional, once it is predicted to gain under 4 meV more in the first or 8 meV in the second, and that gain is counted. One that runs out of steps may have up to 50 meV left. The size correction (after Kumagai and Oba) uses a static permittivity of 14.1 to 15.8 by axis. Of three sites it is on the one that is lowest at a charge of −1, by 0.21 and 1.02 eV in PBEsol. Its other charges were started only there, and on another site its levels may differ.", "VASP then ran DD-RSH-CAM on four of the defect's structures and on the perfect cell, with the atoms held. Those are the states that were stable in r²SCAN or might become so, and the hybrid hasn't tested any other charge. The valence-band top is the perfect cell's highest level, moved by r²SCAN's step from its k-point to the true top, and the gap of 3.1 eV is DD-RSH-CAM's by our DFT code. DD-RSH-CAM's share of exact exchange falls from 100% at short range to 15% at long range, which is the inverse of the crystal's electronic permittivity, and is half way between at 0.4 Å. In our tests DD-RSH-CAM gives Cu₂O its measured gap, but makes those of CuCl, CuBr and CuI 0.5 to 0.8 eV too wide.", "As the Fermi level rises through the gap, the defect's charge goes from +1 to 0, then −1. (+1/0) lies 0.32 eV above the valence-band top and 2.73 eV below the conduction-band bottom. (0/−1) lies 1.36 eV above the valence-band top and 1.69 eV below the conduction-band bottom.", "Counting from the valence-band top, the study from r²SCAN's energies, in HSE06's gap of 2.7 eV, has (+1/0) unsettled at 0.08 eV; (0/−1) at 0.65 eV. That puts (0/−1) 2.02 eV below HSE06's conduction-band bottom. That study's energy at a charge of 0 isn't plain r²SCAN's, whose self-interaction tends to spread a carrier. The trapped hole's energy is taken from its orbital, as calculated in the same structure without that carrier.", "At a charge of −1, it has 1 Si at 1.69 Å and 2 La at 2.44 to 2.52 Å, where S had 1 Si at 2.14 Å and 3 La at 2.93 to 3.09 Å (of which 1 La is now 3.38 Å away), and lies 0.4 Å off the site. At a charge of 0, with one unpaired electron and 86% of the atoms' spin on one Cu, it has 1 Si at 1.70 Å and 2 La at 2.39 to 2.48 Å, where S had 1 Si at 2.14 Å and 3 La at 2.93 to 3.09 Å (of which 1 La is now 3.38 Å away), and lies 0.4 Å off the site. At a charge of +1, it has 1 Si at 1.69 Å, 1 S at 1.84 Å and 1 La at 2.39 Å, where S had 1 Si at 2.14 Å and 3 La at 2.93 to 3.09 Å (of which 2 La are now 3.79 to 4.57 Å away), and lies 1.4 Å off the site.", "With self-interaction taken out, the study in r²SCAN traps a hole 0.65 eV from the valence-band top, at a charge of 0. Methods can differ by half an eV or more on such a carrier, even on one structure.", "Much of the conduction-band bottom lies on La, whose 4f levels r²SCAN misplaces, so the defect's levels are less sure than usual.", "In the study in r²SCAN, the last hole at a charge of +1 is bound hardly more deeply, if at all, than one that traps itself in the perfect crystal, which gains perhaps 0.19 eV with its self-interaction avoided. So it may belong or pass to the host, and that charge may not be stable."]}, "run_times": {"this_property": ["Our DFT code, r²SCAN DFPT permittivity and Born charges with their ground state (24 atoms, 45 k-points, further k-points of its own for the field's response): 49 s on 16 vCPUs (AMD EPYC).", "Our DFT code, RPA@r²SCAN dielectric matrix at one q-point with its ground state (24 atoms, 2 k-points, 2,268 empty bands, 100 eV screening cutoff): 2.0 min on 16 vCPUs (AMD EPYC).", "Our DFT code, DD-RSH-CAM single point (24 atoms, 36 k-points): 2.0 min on 32 vCPUs (AMD EPYC).", "Our DFT code, DD-RSH-CAM's screened stand-in single point with band energies (24 atoms, 36 k-points, bands at 2 k-points): 3.9 min on 32 vCPUs (AMD EPYC).", "Our DFT code, r²SCAN single point (24 atoms, 36 k-points): 25 s on 4 vCPUs (AMD EPYC).", "Our DFT code, HSE06 single point with band energies (24 atoms, 36 k-points, bands at 2 k-points): 3.6 min on 32 vCPUs (AMD EPYC).", "Our DFT code, r²SCAN single point with band energies (24 atoms, 45 k-points, bands at 4 k-points): 33 s on 4 vCPUs (AMD EPYC).", "Our DFT code, r²SCAN DFPT Γ-point phonons, permittivity and Born charges with their ground state (24 atoms, 45 k-points, further k-points of its own for the field's response): 2.7 min on 16 vCPUs (AMD EPYC).", "pydefect, finite-size charge corrections, 27 runs: 2 to 6 s each on 4 vCPUs, summing to 81 s.", "Its runs, timed or not, include those on the perfect crystal, and the semilocal search for the defect's structures."]}}